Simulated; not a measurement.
{"formula": "BaBi2S4", "space_group": "P-6", "property": "spin–orbit splittings at the band edges", "method": {"name": "r²SCAN with spin–orbit coupling", "program": "dft", "known_error": "In our tests on 11 semiconductors with no atom heavier than tellurium, r²SCAN's split-off energies were typically 5% under the measured ones (in Carrier and Wei, arXiv:cond-mat/0403409), while its gaps are usually too narrow, and its spin splittings have had only one test against measurement (Sakano et al., arXiv:1205.3005)."}, "notes": ["The bands, and so the gap, were made self-consistent with spin–orbit coupling, with no atom moved.", "Coordinates of k are in the reciprocal axes of the conventional cell.", "The remaining notes are on the crystal's structure and ground state.", "Without spin–orbit coupling, the gap in r²SCAN+rVV10 of a compound of Pb, Bi or Po can be far wider than the real one, as it is in PbTe and Bi₂Te₃.", "With spin–orbit coupling a gap in r²SCAN+rVV10 is usually too narrow, so it needn't be nearer the real one than the gap without."], "caution": "The crystal's structure or ground state is in some doubt; see the notes after the results.", "values": {"r²SCAN_gap_without_the_coupling_eV": 1.54, "r²SCAN_gap_with_the_coupling_eV": 1.0, "valence_top_at": "near k = (0.31, 0.33, 0.26)", "conduction_bottom_at": "K", "valence_spin_splitting_meV": 1, "conduction_spin_splitting_meV": 16}, "structure": {"cell": {"a": 21.757, "c": 4.137}, "sites": [["Ba", "1a", 0, 0, 0], ["Ba", "1c", "1/3", "2/3", 0], ["Ba", "1f", "2/3", "1/3", 0.5], ["Ba", "3j", 0.0965, 0.2524, 0], ["Ba", "3k", 0.5121, 0.4272, 0.5], ["Bi", "3j", 0.1341, 0.4757, 0], ["Bi", "3j", 0.3017, 0.2924, 0], ["Bi", "3j", 0.4494, 0.2264, 0], ["Bi", "3k", 0.1371, 0.6716, 0.5], ["Bi", "3k", 0.2174, 0.1053, 0.5], ["Bi", "3k", 0.3672, 0.0411, 0.5], ["S", "3j", 0.0308, 0.5999, 0], ["S", "3j", 0.1694, 0.1514, 0], ["S", "3j", 0.2291, 0.7336, 0], ["S", "3j", 0.2904, 0.0649, 0], ["S", "3j", 0.4397, 0.0178, 0], ["S", "3j", 0.56, 0.3491, 0], ["S", "3k", 0.0178, 0.1246, 0.5], ["S", "3k", 0.0883, 0.7702, 0.5], ["S", "3k", 0.0988, 0.3715, 0.5], ["S", "3k", 0.1912, 0.578, 0.5], ["S", "3k", 0.3754, 0.2653, 0.5], ["S", "3k", 0.4985, 0.1824, 0.5]], "relaxed_in": "r²SCAN+rVV10", "starting_structure": "a calculated one from the Materials Project"}, "ground_state": {"method": "r²SCAN+rVV10", "program": "dft", "energy_above_hull_meV_per_atom": 0, "magnetic_order": "none"}, "notes_on_the_results": {"notes": ["Without the coupling, the conduction edge at M has three levels within 85 meV. With it, the second pair of levels there lies 74 meV higher than the first, and the third 173 meV higher. The closest fit to one threefold level has a split-off energy of 122 meV, with the reverse of the coupling's sign in p orbitals. That doesn't count as a value, since without the coupling another level lies only 10 meV beyond them, and may be among those pairs.", "Without the coupling, the valence edge isn't a threefold level that lies clear of the other bands, so it gets no split-off energy.", "Spins at the valence edge: the band's two branches lie 1.3 meV apart. The edge is a valley away from the k-points at which time reversal makes them meet, so it has no linear coefficient. Of such points the band comes nearest to the edge at M, 24 meV lower, near which its branches part by 2αk, with α of 0.06 eV Å roughly along [2 −3 0], under 0.05 along [0 0 1], and next to nothing at right angles to both.", "Spins at the conduction edge: the band's two branches lie 16 meV apart, with their spins along [0 0 1]. The edge is a valley away from the k-points at which time reversal makes them meet, so it has no linear coefficient. Of such points the band comes nearest to the edge at M, 9.6 meV higher, near which its branches part by 2αk, with α of 0.15 eV Å roughly across [2 1 0] and next to nothing along it.", "The remaining notes are on the crystal's structure and ground state.", "The ground state's band edges weren't searched for again with spin–orbit coupling, so its gap with that may be too wide."]}, "run_times": {"this_property": ["r²SCAN single point, 2 runs (63 atoms): 33 s (24 k-points) and 46 s (36 k-points) on 16 vCPUs (Intel Xeon).", "r²SCAN single point with band energies, 2 runs (63 atoms, 24 k-points): 56 s (bands at 14 k-points) and 78 s (bands at 21 k-points) on 16 vCPUs (Intel Xeon).", "r²SCAN+SOC single point with band energies (63 atoms, 24 k-points, with a search for the band edges over many further k-points): 17 min on 16 vCPUs (Intel Xeon).", "Together these used 5.6 vCPU-hours."]}}